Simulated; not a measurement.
{"formula": "Hf3Ti3GaSb2", "space_group": "P-62m", "property": "electric field gradients and quadrupole couplings", "method": {"name": "r²SCAN", "program": "dft", "known_error": "In our tests on 74 crystals, 83 quadrupole couplings of various elements lay typically 10% from the measured ones, and within 25% four times in five, though small ones can be far off."}, "notes": ["The gradients are for atoms at rest. Vzz is the tensor's principal value of largest size. A coupling is the size of eQVzz/h, for the isotope's tabulated quadrupole moment Q (Stone, IAEA, INDC(NDS)-0833, 2021).", "Spin–orbit coupling is left out, which can move the gradients at and beside Hf and Sb. In our tests it moved some heavy elements' by next to nothing, and Bi's in Bi₂Se₃ by over half."], "caution": "Some of these results are doubtful; see the notes after them.", "values": {"sites": {"Hf": {"Vzz_1e21_V_per_m2": -16.4, "asymmetry": 0.54, "isotope": "177Hf", "quadrupole_coupling_size_MHz": 1333, "highest_NQR_line_MHz": 277}, "Ti": {"Vzz_1e21_V_per_m2": 0.72, "asymmetry": 0.52, "isotope": "49Ti", "quadrupole_coupling_size_MHz": 4.29, "highest_NQR_line_MHz": 0.894}, "Ga": {"Vzz_1e21_V_per_m2": -5.68, "asymmetry": 0.0, "isotope": "69Ga", "quadrupole_coupling_size_MHz": 23.5, "highest_NQR_line_MHz": 11.7}, "Sb": {"Vzz_1e21_V_per_m2": -0.21, "asymmetry": 0.0, "Vzz_axis": "along c", "isotope": "121Sb", "quadrupole_coupling_size_MHz": 2.8, "highest_NQR_line_MHz": 0.839}}}, "structure": {"cell": {"a": 7.208, "c": 3.89}, "sites": [["Hf", "3f", 0.3964, 0, 0], ["Ti", "3g", 0.7658, 0, 0.5], ["Ga", "1a", 0, 0, 0], ["Sb", "2d", "1/3", "2/3", 0.5]], "relaxed_in": "r²SCAN", "starting_structure": "a calculated one from the Open Quantum Materials Database"}, "ground_state": {"method": "r²SCAN", "program": "dft", "energy_above_hull_meV_per_atom": 0, "magnetic_order": "none"}, "notes_on_the_results": {"notes": ["By Löwdin's projections, Sb's p orbital along the axis of Vzz holds 1.26 electrons, and the two across it 1.27 each on average. These counts move charge from anions to cations, so they compare only between sites with like neighbours, and to about 0.03 electron. In our tests an imbalance of under 0.2 electron followed the gradient poorly.", "At Hf, Ti and Ga, a coarser mesh of k-points may change the gradient by up to a quarter, or by 0.04 × 10²¹ V/m² where it is small."]}, "run_times": {"this_property": ["r²SCAN single point with electric field gradients (9 atoms, 3,024 k-points): 39 s on 16 vCPUs (AMD EPYC).", "r²SCAN single point with electric field gradients (9 atoms, 1,296 k-points): 55 s on 4 vCPUs (AMD EPYC).", "r²SCAN single point (9 atoms, 637 k-points): 43 s on 4 vCPUs (AMD EPYC).", "Together these used 17 vCPU-minutes."]}}